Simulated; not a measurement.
{"formula": "C6H3N2SBr", "space_group": "P-1", "property": "point defect", "of": {"defect": "Br vacancy"}, "method": {"name": "DD-RSH-CAM supercell at one k-point, with the atoms held where r²SCAN+rVV10 left them after a search in PBEsol, and corrected for its size", "program": "VASP 6.6.1, with our DFT code for the band gap and the permittivities, and pydefect 0.10.1 for the correction", "known_error": "Seven anion vacancies' levels were 0.2 eV from measured ones on average."}, "notes": ["Charges from +3 to −1 were calculated, in a supercell of 104 atoms whose images lie 11.3 Å apart. There, at one mean-value k-point, away from Γ, VASP relaxed eight defect structures with PBEsol, and then, with r²SCAN+rVV10, the best at each charge that the defect held. A relaxation stops, often at its first step in the second functional, once it is predicted to gain under 4 meV more in the first or 8 meV in the second, and that gain is counted. One that runs out of steps may have up to 50 meV left. The size correction (after Kumagai and Oba) uses a static permittivity of 2.6 to 4.1 by axis.", "The remaining notes are on the crystal's structure and ground state.", "In a crystal of molecules, the gap in r²SCAN+rVV10 was typically 35 to 45% narrower than by G₀W₀ in our tests."], "caution": "Some of these results are doubtful; see the notes after them.", "structure": {"cell": {"a": 6.982, "b": 7.142, "c": 7.582, "alpha": 68.84, "beta": 76.25, "gamma": 69.36}, "sites": [["C", "2i", 0.1661, 0.0702, 0.2378], ["C", "2i", 0.1914, 0.2553, 0.0927], ["C", "2i", 0.2012, 0.8892, 0.1953], ["C", "2i", 0.2539, 0.2609, 0.9057], ["C", "2i", 0.2625, 0.8874, 0.0043], ["C", "2i", 0.2908, 0.0762, 0.8589], ["H", "2i", 0.1224, 0.0733, 0.3839], ["H", "2i", 0.1641, 0.3949, 0.1322], ["H", "2i", 0.2769, 0.4016, 0.7961], ["N", "2i", 0.3053, 0.7253, 0.9374], ["N", "2i", 0.3563, 0.0499, 0.6852], ["S", "2i", 0.378, 0.8088, 0.7125], ["Br", "2i", 0.1789, 0.6375, 0.3869]], "relaxed_in": "r²SCAN+rVV10", "starting_structure": "a measured one from the Crystallography Open Database"}, "values": {"host_band_gap_eV": 4.47, "stable_charges": [0, -1], "transition_levels": [{"charges": "0/-1", "above_valence_band_eV": 4.14, "below_conduction_band_eV": 0.33}]}, "ground_state": {"method": "r²SCAN+rVV10", "program": "our DFT code", "energy_above_hull_meV_per_atom": 332, "magnetic_order": "none"}, "notes_on_the_results": {"notes": ["VASP then ran DD-RSH-CAM on three of the defect's structures and on the perfect cell, with the atoms held. Those are the states that were stable in r²SCAN or might become so, and the hybrid hasn't tested any other charge. The valence-band top is the perfect cell's highest level, moved by r²SCAN's step from its k-point to the true top, and the gap of 4.5 eV is DD-RSH-CAM's by our DFT code. DD-RSH-CAM's share of exact exchange falls from 100% at short range to 30% at long range, which is the inverse of the crystal's electronic permittivity, and is half way between at 0.4 Å.", "As the Fermi level rises through the gap, the defect's charge goes from 0 to −1. (0/−1) lies 4.14 eV above the valence-band top and 0.33 eV below the conduction-band bottom. No positive state was found to be stable in the gap (though the crossing (+1/0) lies only 0.27 eV inside the valence band).", "Counting from the valence-band top, the study from r²SCAN+rVV10's energies, in HSE06's gap of 3.2 eV, has no level in the gap.", "At a charge of 0, with one unpaired electron and 61% of the atoms' spin on one C, its nearest C (at first 1.89 Å away) moves about 0.1 Å outwards. At a charge of −1, its nearest C (at first 1.89 Å away) moves about 0.2 Å inwards.", "At a charge of +1, DD-RSH-CAM leaves a force of 1.2 eV/Å, net of any in the perfect cell, on an atom of a localised state that misses being stable by 0.27 eV, so that state might gain up to some tenths of an eV by relaxing."]}, "run_times": {"this_property": ["Our DFT code, r²SCAN DFPT permittivity and Born charges with their ground state (26 atoms, 48 k-points, further k-points of its own for the field's response): 22 s on 16 vCPUs (Intel Xeon).", "Our DFT code, RPA@r²SCAN dielectric matrix at one q-point with its ground state (26 atoms, 2 k-points, 1,365 empty bands, 150 eV screening cutoff): 44 s on 16 vCPUs (Intel Xeon).", "Our DFT code, DD-RSH-CAM single point (26 atoms, 36 k-points): 3.6 min on 16 vCPUs (Intel Xeon).", "Our DFT code, DD-RSH-CAM's screened stand-in single point with band energies (26 atoms, 36 k-points, bands at 3 k-points): 3.4 min on 16 vCPUs (Intel Xeon).", "Our DFT code, r²SCAN single point, 2 runs (26 atoms): 5 s (36 k-points) and 12 s (120 k-points) on 16 vCPUs (AMD EPYC).", "Our DFT code, r²SCAN single point with band energies, 4 runs (26 atoms): from 7 s (36 k-points, bands at 44 k-points) to 12 s (36 k-points, bands at 145 k-points) on 16 vCPUs, summing to 36 s.", "Our DFT code, HSE06 single point with band energies (26 atoms, 36 k-points, bands at 3 k-points): 2.4 min on 16 vCPUs (Intel Xeon).", "Our DFT code, r²SCAN DFPT Γ-point phonons, permittivity and Born charges with their ground state (26 atoms, 48 k-points, further k-points of its own for the field's response): 69 s on 16 vCPUs (Intel Xeon).", "pydefect, finite-size charge corrections, 9 runs: 2 to 3 s each on 4 vCPUs (AMD EPYC), summing to 21 s.", "Its runs, timed or not, include those on the perfect crystal, and the semilocal search for the defect's structures."]}}